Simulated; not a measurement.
{"property": "how strain changes a hop's barrier", "host": "wurtzite AlN", "formula": "AlN", "defect": "an interstitial Co", "symbol": "Co_i", "method": "Plane-wave PAW DFT in our DFT code, in a supercell of 160 sites with one k-point away from Γ, Gaussian smearing of 0.01 eV and no symmetry, at 0 K and without vibrations, dispersion or spin–orbit coupling. The starts are the lowest form and the highest saddle of the lowest path for long-range travel that a search with elastic bands had found in r²SCAN, without strain and with an older build. r²SCAN relaxed the atoms to 0.005 eV/Å without strain, and to 0.01 at each strain of the series. The saddle, to twice those forces, came from a minimum-mode search that tested its curvature and order once but not its ends, and was mostly followed by relaxations across that mode and our own Newton steps along it. HSE06 and PBEsol each moved the atoms again, without strain. Each method has its own lattice and elastic constants, and its cutoff's middle is 570 eV in r²SCAN, 510 eV in HSE06 and 510 eV in PBEsol. Each relaxed cell was searched for lower electronic states, with an open shell's net spin held. A strained one starts from the unstrained structure and magnetic order, so another form may come lower under strain. Dipoles come from the stress less the perfect supercell's, averaged over the defect's own symmetry. Charged formation energies have Kumagai and Oba's correction, with r²SCAN's static permittivity and its slope in the strain. Their dipoles take the band edge's own slope, in place of the program's estimated offset. A barrier is a plain difference of energies.", "known_error": "This kind missed its check against measurements. The main methods missed five measured migration volumes, all small, by 93% of their mean size on average. Only one was in a host with a gap, germanium, where r²SCAN has the right sign but over twice the size. No saddle's anisotropy was checked. A migration volume can depend on the supercell's size, mostly in oxides and Ge. In r²SCAN a larger supercell changed 13 of 77 migration volumes by over 10% and 0.5 Å³, with a median of 19% among those. Ten of them were among the 32 in oxides, and two among the five in Ge.", "definitions": "Strain and stress are positive in tension. The conventional cell's a lies along x and its b in the plane of x and y, and tensors are listed as xx, yy, zz, yz, xz and xy. The elastic dipole is minus the formation energy's slope in the strain, with the atoms' chemical potentials fixed. The relaxation volume is that energy's slope in the pressure, where 1 Å³ is 6.24 meV/GPa. It's the crystal's change of volume at a fixed number of sites. An atom's listed neighbours are only its nearest, and may leave out bonds that are over about a tenth longer. A charged defect's values depend on where its electrons go, and have the Fermi level tied to the valence band's top unless they name the conduction band. Where a strain splits either edge, dipoles and slopes take its mean. The barrier is the saddle's energy over the lowest form's, which needn't lie beside it, and leaves out the defect's formation. The migration dipole is the saddle's less the mean over the lowest form's orientations, and a positive migration volume means that pressure raises the barrier. Under biaxial strain the crystal is a film on the named plane with a free face, and under uniaxial stress a bar along the named direction with free sides, both by linear elasticity. Slopes are for the printed orientation under each equivalent plane or direction. The series takes at each sign the one that lowers the energy most, as if the defect could turn, and does so for the form and the saddle separately, so it gives the easiest copy of this hop, which needn't be enough for long-range travel. The barrier's slopes hold only while a strain splits the lowest form's orientations by less than kT.", "notes": ["This charge needn't be the stable one at a given Fermi level.", "Without strain, one such path runs only within one plane, or any equivalent one, and the search found none as low that spreads further.", "All the methods share a supercell and k-point that needn't have the host's symmetry. Where an unpaired electron has nearly equal orbitals to choose from, that can pick one or turn the dipole."], "host_crystal": {"space_group": "P6_3mc", "a_b_c_Å": {"r²SCAN": [3.107, 3.107, 4.979], "HSE06": [3.105, 3.105, 4.968], "PBEsol": [3.113, 3.113, 4.982]}, "volume_per_atom_Å3": {"r²SCAN": 10.41, "HSE06": 10.37, "PBEsol": 10.45}, "bulk_modulus_GPa": {"r²SCAN": 210, "HSE06": 212, "PBEsol": 200}, "elastic_constants_in_r²SCAN_GPa": {"C11": 407, "C12": 137, "C13": 105, "C33": 383, "C44": 123, "C66": 135}, "band_gap_eV": {"r²SCAN": 4.91, "HSE06": 5.62, "PBEsol": 4.11}, "gap_under_pressure_meV_per_GPa": {"r²SCAN": 42.1, "HSE06": 43.7, "PBEsol": 41.2}}, "lowest_form": {"charge": 1, "net_spin_μB": 2, "structure_in_r²SCAN": {"point_group_within_0.04_Å": "3m", "in_words": "One Co lies between the sites, with 3 N at 2.07 Å, 3 Al at 2.21 Å, 3 N at 2.33 Å and 3 Al at 2.45 Å. The largest moments, in μB, are 1.68 on Co.", "nearest_atoms_Å": ["Co 0.00 0.00 0.00", "N -1.59 -0.92 0.97", "N 1.59 -0.92 0.97", "N 0.00 1.83 0.96", "Al 1.69 -0.98 -1.03", "Al -1.70 -0.98 -1.03", "Al 0.00 1.96 -1.03", "N 1.55 0.89 -1.50", "N 0.00 -1.79 -1.50", "N -1.55 0.89 -1.50", "Al 0.00 -1.85 1.61", "Al -1.60 0.92 1.61", "Al 1.60 0.92 1.61"]}, "Bader_charges_and_volumes_in_r²SCAN": "Co +0.32 e and 9.5 Å³; the perfect host's Al +2.50 e and 3.7 Å³; the perfect host's N -2.50 e and 17.1 Å³", "elastic_dipole_eV": {"r²SCAN": [10.0, 10.0, 13.1, 0.0, 0.0, 0.0], "HSE06": [9.8, 9.8, 12.6, 0.0, 0.0, 0.0], "PBEsol": [8.8, 8.8, 12.1, 0.0, 0.0, 0.0]}, "relaxation_volume_Å3": {"r²SCAN": 8.5, "HSE06": 8.2, "PBEsol": 8.0}, "relaxation_volume_with_the_Fermi_level_at_the_conduction_band_Å3": {"r²SCAN": 15.3, "HSE06": 15.2, "PBEsol": 14.6}}, "saddle": {"charge": 1, "net_spin_μB": 2, "structure_in_r²SCAN": {"point_group_within_0.04_Å": "m", "in_words": "One Co lies between the sites, with 2 N at 1.78 to 1.83 Å, 2 Al at 2.14 to 2.24 Å and 1 Al at 2.57 Å. One Al lies between the sites, with 4 N at 1.83 to 2.05 Å, 1 Co at 2.14 Å and 3 Al at 2.50 to 2.65 Å. A site of Al, which in the perfect crystal has 4 neighbours at a mean 1.89 Å, is empty, with 3 N at 1.96 to 2.07 Å and 1 N at 2.39 Å from its middle. The host's other largest moves are N by 0.49 Å and Al by 0.32 Å. The largest moments, in μB, are 1.72 on Co and 0.10 on N.", "nearest_atoms_Å": ["Al 0.00 -0.43 -0.96", "Co -0.01 0.64 0.89", "N 0.00 -0.17 2.46", "N 1.65 -1.21 -0.71", "N -1.64 -1.20 -0.71", "N 0.00 1.60 -0.67", "N 0.00 -0.26 -2.91", "Al 0.00 1.75 2.83", "Al -1.71 -1.21 -2.60", "Al 1.72 -1.22 -2.60", "Al -1.59 2.50 0.08", "Al 0.00 1.68 -2.57"]}, "Bader_charges_and_volumes_in_r²SCAN": "Co +0.26 e and 12.6 Å³; Al +2.47 e and 3.5 Å³", "elastic_dipole_eV": {"r²SCAN": [12.2, 16.0, 29.3, 5.8, 0.0, 0.0], "HSE06": [12.0, 15.8, 28.7, 5.4, 0.0, 0.0], "PBEsol": [11.8, 15.5, 26.4, 5.7, 0.0, 0.0]}, "relaxation_volume_Å3": {"r²SCAN": 15.2, "HSE06": 14.8, "PBEsol": 14.8}, "relaxation_volume_with_the_Fermi_level_at_the_conduction_band_Å3": {"r²SCAN": 21.9, "HSE06": 21.8, "PBEsol": 21.4}}, "hop": {"largest_moves_between_its_ends": "Co by (-3.1, 0.0, 0.0) Å", "barrier_eV": {"r²SCAN": 1.58, "HSE06": 1.67, "PBEsol": 1.45}, "migration_dipole_eV": {"r²SCAN": [2.3, 6.0, 16.2, 5.8, 0.0, 0.0], "HSE06": [2.2, 6.0, 16.1, 5.4, 0.0, 0.0], "PBEsol": [3.0, 6.7, 14.3, 5.7, 0.0, 0.0]}, "migration_volume_Å3": {"r²SCAN": 6.6, "HSE06": 6.5, "PBEsol": 6.7}, "slopes_of_the_barrier": {"meV_per_%_of_biaxial_strain": {"(0 0 1)": {"r²SCAN": 7, "HSE06": 11, "PBEsol": -10}}, "meV_per_%_of_strain_under_uniaxial_stress": {"[1 0 0]": {"r²SCAN": 26, "HSE06": 28, "PBEsol": 21}, "[1 1 0], [0 1 0]": {"r²SCAN": -10, "HSE06": -8, "PBEsol": -16}}}, "classical_rates_with_an_assumed_prefactor_of_1e13_per_s": {"at_400_°C": {"log10_of_hops_per_s": {"r²SCAN": 1.2, "HSE06": 0.5, "PBEsol": 2.1}, "factor_at_1_GPa_of_pressure": {"r²SCAN": 0.49, "HSE06": 0.49, "PBEsol": 0.48}, "range_of_the_methods_in_decades": 1.6}, "at_1000_°C": {"log10_of_hops_per_s": {"r²SCAN": 6.8, "HSE06": 6.4, "PBEsol": 7.3}, "factor_at_1_GPa_of_pressure": {"r²SCAN": 0.69, "HSE06": 0.69, "PBEsol": 0.68}, "range_of_the_methods_in_decades": 0.9}}}, "agreement_of_the_methods": "Each of the defect's volumes and slopes has 3 methods. Of the 8 that aren't close to zero, they differ on the sign of 1 (the biaxial slope for the barrier on (0 0 1)), and their range is a median 5% of the largest size. With r²SCAN in VASP at 600 eV, on the same lattice, elastic constants and k-points, the migration volume is 6.6 Å³ against 6.6, which differs by 0% of the host's volume per atom. Its dipole's components change by up to 0.1 eV and its principal values by 0.1, of at most 18.8.", "series_in_r²SCAN": {"hydrostatic_pressure": {"volume_change_%": [-1.5, 0.0, 1.5], "pressure_GPa": [3.24, 0.0, -3.05], "lowest_form": {"mean_distance_from_Co_to_its_3_nearest_N_Å": [2.064, 2.072, 2.079]}, "saddle": {"mean_distance_from_Co_to_its_2_nearest_N_Å": [1.8, 1.803, 1.807]}, "barrier_eV": [1.709, 1.578, 1.449]}, "biaxial_strain_on_(0 0 1)": {"strain_%": [-2.0, -1.0, 0.0, 1.0, 2.0], "stress_GPa": [-10.58, -5.08, 0.0, 4.68, 8.97], "volume_change_per_unit_strain": 1.45, "lowest_form": {"mean_distance_from_Co_to_its_3_nearest_N_Å": [2.041, 2.056, 2.072, 2.088, 2.103]}, "saddle": {"mean_distance_from_Co_to_its_2_nearest_N_Å": [1.806, 1.804, 1.803, 1.803, 1.803]}, "barrier_eV": [1.53, 1.563, 1.578, 1.576, 1.555]}, "uniaxial_stress_along_[1 0 0]_unless_another_is_named": {"strain_%": [-1.0, 0.0, 1.0], "stress_GPa": [-3.56, 0.0, 3.39], "volume_change_per_unit_strain": 0.52, "lowest_form": {"mean_distance_from_Co_to_its_3_nearest_N_Å": [2.066, 2.072, 2.077]}, "saddle": {"direction": ["[1 0 0]", null, "[1 1 0]"], "mean_distance_from_Co_to_its_2_nearest_N_Å": [1.803, 1.803, 1.803]}, "barrier_eV": [1.549, 1.578, 1.567]}}, "run_times": ["r²SCAN relaxation and search for lower states of the perfect supercell, in our DFT code (160 atoms): 79 s on 8 vCPUs (AMD EPYC).", "r²SCAN relaxation and search for lower states, in our DFT code (161 atoms): 135 s on 8 vCPUs (AMD EPYC).", "r²SCAN relaxations and searches for lower states under strain of the perfect supercell, in our DFT code, 4 runs (160 atoms): 119 to 241 s each on 8 vCPUs (AMD EPYC).", "r²SCAN relaxations and searches for lower states under strain, in our DFT code (161 atoms): 800 s on 8 vCPUs (AMD EPYC).", "r²SCAN saddle search and search for lower states, in our DFT code (161 atoms): 1,425 s on 8 vCPUs (AMD EPYC).", "r²SCAN saddle searches and searches for lower states under strain, in our DFT code (161 atoms): 1,333 s on 8 vCPUs (AMD EPYC).", "HSE06 relaxation and search for lower states of the perfect supercell, in our DFT code (160 atoms): 27 s on one H200.", "HSE06 relaxation and search for lower states, in our DFT code (161 atoms): 34 s on one H200.", "HSE06 saddle search and search for lower states, in our DFT code (161 atoms): 37 s on one H100.", "PBEsol relaxation and search for lower states of the perfect supercell, in our DFT code (160 atoms): 36 s on 8 vCPUs (AMD EPYC).", "PBEsol relaxation and search for lower states, in our DFT code (161 atoms): 80 s on 8 vCPUs (AMD EPYC).", "PBEsol saddle search and search for lower states, in our DFT code (161 atoms): 94 s on 8 vCPUs (AMD EPYC)."]}